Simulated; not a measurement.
{"formula": "Pt12Si5", "space_group": "I4/m", "property": "surface energy and work function", "of": {"face": "(1 0 1)", "terminations": ["2 Pt, with PtSi at 0.26 Å beneath it as cut", "Si, with Pt at 0.33 Å beneath it as cut"]}, "method": {"name": "r²SCAN on a slab", "program": "dft"}, "notes": ["The cut breaks 22.9 Pt–Pt (2.76 to 2.95 Å) and 22.9 Pt–Si (2.40 to 2.84 Å) bonds per nm², for the two new faces together.", "The slab's two sides differ, so its energy and stress are their means, and any pair of numbers is in the order of the terminations.", "The slab is bare and stoichiometric. A learned potential (PET-OMat) chose its cut and starting positions, from which r²SCAN relaxed it, with its middle held.", "The values leave out spin–orbit coupling.", "The remaining notes are on the crystal's structure and ground state.", "A real form can lie above another if it is made at high pressure or temperature. DFT can also misrank two forms, as r²SCAN puts rutile above anatase, and hcp Co above bcc."], "caution": "Some of these results are doubtful; see the notes after them.", "structure": {"cell": {"a": 9.53, "c": 5.527}, "sites": [["Pt", "8h", 0.0552, 0.3674, 0], ["Pt", "16i", 0.1217, 0.8255, 0.2499], ["Si", "2a", 0, 0, 0], ["Si", "8h", 0.1967, 0.5768, 0]], "relaxed_in": "r²SCAN", "starting_structure": "a calculated one from the Materials Project", "slab": {"atoms": 51, "thickness_A": 14.3, "surface_cell": {"a": 7.28, "b": 7.28, "gamma": 81.7}}}, "values": {"mean_surface_energy_J_per_m2": null, "work_function_eV": null}, "ground_state": {"method": "r²SCAN", "program": "dft", "energy_above_hull_meV_per_atom": 122, "magnetic_order": "none"}, "notes_on_the_results": {"notes": ["More than 3.5 Å below the face, neighbouring atoms move 0.5 Å against each other as the slab relaxes, so it may no longer be a piece of this crystal. So its figures are unreliable, and none is given as a value.", "The remaining notes are on the crystal's structure and ground state.", "Another structure of this formula, one from the Materials Project in space group P4/n, lies 30 meV per atom below the crystal."], "on_the_method": {"known_error": "None applies, since it gives no value."}}, "run_times": {"this_property": ["The learned potential PET-OMat, first guess at the structure, which DFT may not use (17 atoms): 12 s on 4 vCPUs (AMD EPYC).", "The learned potential PET-OMat, screening and relaxations of candidate slabs, 3 runs (at most 112 atoms): from 4.6 min (1 face) to 8.2 min (13 faces) on 16 vCPUs (AMD EPYC), summing to 19 min.", "r²SCAN relaxation in a fixed cell, 2 runs (cell with vacuum): 36 s (34 atoms, 49 k-points, 4 steps) and 2.4 min (51 atoms, 25 k-points, 5 steps) on 16 vCPUs (AMD EPYC).", "r²SCAN single point, 3 runs: from 43 s (17 atoms, 10×10×10 k-mesh) to 5.2 min (17 atoms, 896 k-points) on 4 vCPUs, summing to 8.6 min.", "r²SCAN single point (51 atoms, 64 k-points, cell with vacuum): 2.5 min on 16 vCPUs (AMD EPYC).", "r²SCAN relaxation in a fixed cell, 2 runs (cell with vacuum): 83 s (51 atoms, 28 k-points, 5 steps) and 6.4 min (102 atoms, 16 k-points, 7 steps) on 16 vCPUs (AMD EPYC).", "r²SCAN single point, 4 runs: from 71 s (17 atoms, 840 k-points) to 3.4 min (102 atoms, 30 k-points, cell with vacuum) on 16 vCPUs (AMD EPYC), summing to 8.3 min.", "Together these used 11 vCPU-hours.", "These runs were for 4 cuts of its faces together."]}}